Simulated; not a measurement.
{"formula": "Ti6FeTe2", "space_group": "P-62m", "property": "magnetic moments under pressure", "method": {"name": "r²SCAN, from cells of slightly less and more volume with the shape and atoms relaxed, at 0 K", "program": "dft", "known_error": "In our tests of r²SCAN on three strongly magnetic metals, the net moment's fall with pressure was within 12% of the measured one in two of them, but three times too small in YFe₂, and in 29 crystals whose d ln m/d ln V was 1 or more, another meta-GGA found no magnetic order in half, and typically differed by a factor of two in the rest."}, "notes": ["The values leave out spin–orbit coupling.", "The remaining notes are on the crystal's structure and ground state.", "r²SCAN can give a metal moments that are too large, or that the real one lacks, and can choose the wrong order."], "structure": {"cell": {"a": 7.269, "c": 3.421}, "sites": [["Ti", "3f", 0.3958, 0, 0], ["Ti", "3g", 0.7594, 0, 0.5], ["Fe", "1a", 0, 0, 0], ["Te", "2d", "1/3", "2/3", 0.5]], "relaxed_in": "r²SCAN", "starting_structure": "a calculated one from the Alexandria database"}, "values": {"log_moment_slope_with_log_volume": 4.7, "hydrostatic_bulk_modulus_GPa": 118}, "ground_state": {"method": "r²SCAN", "program": "dft", "energy_above_hull_meV_per_atom": 51, "magnetic_order": "ferrimagnetic"}, "notes_on_the_results": {"notes": ["With 2% less and more volume (steps of 0.02 in ln V), and the shape and atoms relaxed, in the same magnetic order, the pressure changes by +2.45 and −2.25 GPa, which is a bulk modulus of 118 GPa. Each 1% of volume changes a by 0.28% and c by 0.44%.", "The integral of the spin density's size, which is 0.43 μB per atom, changes by −9.70% when squeezed and by +9.11% when stretched, so d ln m/d ln V is 4.70. The net moment changes by +0.009 and +0.009 μB per formula unit."]}, "run_times": {"this_property": ["r²SCAN relaxation in a fixed cell, 5 runs (9 atoms, 735 k-points, spin-polarised): from 22 s (1 step) to 48 s (4 steps) on 16 vCPUs, summing to 2.9 min."]}}